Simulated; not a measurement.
{"material": "Hf0.5Zr0.5O2 with Ge on 6.25% of the cation sites, as a (001) film at +3% biaxial strain", "series": ["Hf0.5Zr0.5O2 with 2 X on cation sites, in a cell of 32 formula units, as a (001) film at +3% strain: the element X changes", "Hf0.5Zr0.5O2 with 2 Ge on cation sites, in a cell of 32 formula units, as a (001) film: the strain changes", "Fluorite oxides with 2 Ge on cation sites, in a cell of 32 formula units, as a (001) film at +3% strain: the host changes"], "method": "Plane-wave PAW DFT in our DFT code, with static nuclei, in a neutral periodic cell of 32 formula units, Hf15Zr15Ge2O64. Structures were searched with the learned potential PET-MAD, which also proposed the steps, and relaxed on r²SCAN+rVV10's forces at the k-point (¼, ¼, ¼). Values in r²SCAN, PBEsol and LDA are each relaxed again in that functional, on its own lattice, and HSE06's are single points on the r²SCAN+rVV10 structures. Energies, gaps and charges are taken on four k-points that include Γ, after a search for lower electronic states, which also tries spin in the main method, and in the others if the gap is narrow. A gap is between the last filled and the first empty level there, a defect's included. The smooth cutoff is centred at 570 eV, or 510 eV in HSE06. The film is a bulk cell with no surfaces, whose plane is held at this strain from the same composition's stress-free polar phase (positive is tensile). It can stretch and shear out of that plane. The polar phase's long axis is a, its polar and spacer layers alternate along b, and its polar axis is c. Space groups are those of the pure oxides. Each phase was tested for a plateau by relaxing its atoms further, towards 0.001 eV/Å, and then its cell if they moved, and any fall of over 0.5 meV per formula unit was kept. The cations are in one fixed quasi-random arrangement. Coordinations are Hoppe's effective ones, with their weighted bond lengths. The search for the tetragonal phase leans against forms in which Hf and Zr lose their eighth bond, and of two searches for a sevenfold phase, one that keeps it whole is preferred to one that half collapses. Each rival phase is clamped to the same plane, in the lowest of the orientations that fit it best. The polar phase has the film's named orientation, and is listed again in its own lowest one, which is the fair match for its rivals. Lattices are in the first one's axes. The orientations that are tried follow the pure phase's shape and symmetry, so with dopants or vacancies an untried one can lie lower. The other methods keep the main one's orientations, which needn't be their lowest, as the functionals differ in how far they favour a denser one. A phase that wasn't found may last in an orientation that fits less well. Two cells' levels are lined up by the mean electrostatic potential at their O atoms. There is no vibrational, surface or interface energy.", "known_errors": ["The checks against measurements give mean differences, for r²SCAN+rVV10 unless another method is named. Our marks were set beforehand. A value's is in brackets, and changes between compositions or stresses have to be within 50% of their size, with 80% going the right way.", "The polar phase's lattice constants, against measured ones of HfO2 with Ce, Y or Zr and of ZrO2: 0.6% off on 16 values (mark 1%). This met our marks.", "The HSE06 gap, against a film of Hf0.5Zr0.5O2: 6% too high on 1 value (mark 10%). This met our marks.", "The tetragonal phase's energy over the monoclinic's at 0 K, against the heats of that change in hot HfO2 and ZrO2: 28% too high on 2 values (mark 30%); the change is 98% off. This missed our marks.", "Whether the dopants with which one lab found a high remanent polarisation (Y, La, Sr, Ba, Nd, Sm and Er) favour polar over monoclinic HfO2, at 6.25%, more than those with a low one (Al, Ga, In, Mg, Co and Ni): 42 of 42 pairs go the right way. This met our marks. The order within either group wasn't tested.", "Which way HfO2's phases move with more Y, Sr, Ba, Mg or Ce, against experiment: 5 of 6 go the right way. This met our marks. The wrong one is Mg's.", "Other dopants weren't checked, nor the effects of vacancies or strain.", "VASP's r²SCAN+rVV10 differs by 6% on 23 energies (of 36 meV per formula unit on average).", "In undoped crystals, on 33 energies (of 47 meV per formula unit on average), the differences from the RPA are 6% for r²SCAN+rVV10, 33% for r²SCAN, 13% for PBEsol, 35% for LDA and 50% for HSE06.", "A doped cell's stress-free phases are searched twice, the second time harder. So a lower form may remain.", "Another quasi-random arrangement of the dopants changed 84 energies between phases by 24% on average, and 28 meV per formula unit at most."], "doubts": ["Some of these results are doubtful; see the notes after them."], "energy_over_the_monoclinic_phase_meV_per_formula_unit": {"antipolar orthorhombic (Pbca)": {"r²SCAN+rVV10": 120.4, "r²SCAN": 147.0, "PBEsol": 132.2, "LDA": 114.9, "HSE06": 159.2, "methods_agree_on_the_sign": "yes"}, "best-oriented polar": {"r²SCAN+rVV10": 56.6, "PBEsol": 76.4, "LDA": 75.5, "HSE06": 68.9, "methods_agree_on_the_sign": "yes among these, but there is no value in r²SCAN"}}, "lowest_of_these": {"r²SCAN+rVV10": "monoclinic", "r²SCAN": "monoclinic", "PBEsol": "monoclinic", "LDA": "monoclinic", "HSE06": "monoclinic"}, "phases": {"polar orthorhombic (Pca2₁)": {"search": "PET-MAD relaxed 1 start, of which 0 kept this phase, and r²SCAN+rVV10 refined 1.", "not_found": "In r²SCAN+rVV10 it relaxed to a structure nearer to the monoclinic phase. It ended 0.15 Å rms from the pure monoclinic phase, with 0 atoms over 0.7 Å from its sites, and 21% of the way to the Pbcn phase. That end lies at +0.1 meV per formula unit from the monoclinic phase."}, "monoclinic (P2₁/c)": {"search": "PET-MAD relaxed 18 starts, of which 18 kept this phase, and r²SCAN+rVV10 refined 2.", "r²SCAN+rVV10": {"a_b_c_A": [5.436, 5.168, 5.063], "angles_deg": [89.9, 98.9, 90.0], "volume_per_cation_site_A3": 35.13, "by_element": {"Ge": {"coordination": 5.1, "bond_A": 1.902, "bader_charge_e": 2.51}, "Hf": {"coordination": 6.4, "bond_A": 2.125, "bader_charge_e": 2.72}, "Zr": {"coordination": 6.4, "bond_A": 2.135, "bader_charge_e": 2.68}, "O": {"coordination": 3.2, "bond_A": 2.115, "bader_charge_e": -1.34}}, "mean_stress_in_the_plane_GPa": 4.9}, "r²SCAN": {"a_b_c_A": [5.461, 5.179, 5.079], "angles_deg": [89.9, 99.0, 90.0]}, "PBEsol": {"a_b_c_A": [5.425, 5.165, 5.061], "angles_deg": [89.9, 99.3, 90.0]}, "LDA": {"a_b_c_A": [5.371, 5.126, 5.017], "angles_deg": [89.9, 99.2, 90.0]}, "gap_eV": {"r²SCAN+rVV10": 4.15, "r²SCAN": 4.19, "PBEsol": 3.49, "LDA": 3.47, "HSE06": 5.27}}, "antipolar orthorhombic (Pbca)": {"search": "PET-MAD relaxed 25 starts, of which 25 kept this phase, and r²SCAN+rVV10 refined 4.", "r²SCAN+rVV10": {"a_b_c_A": [5.436, 5.168, 4.875], "angles_deg": [90.5, 89.8, 90.0], "volume_per_cation_site_A3": 34.24, "by_element": {"Ge": {"coordination": 4.8, "bond_A": 1.902, "bader_charge_e": 2.45}, "Hf": {"coordination": 6.7, "bond_A": 2.154, "bader_charge_e": 2.73}, "Zr": {"coordination": 6.6, "bond_A": 2.166, "bader_charge_e": 2.69}, "O": {"coordination": 3.3, "bond_A": 2.136, "bader_charge_e": -1.35}}, "mean_stress_in_the_plane_GPa": 12.1}, "r²SCAN": {"a_b_c_A": [5.461, 5.179, 4.892], "angles_deg": [90.6, 89.7, 90.0]}, "PBEsol": {"a_b_c_A": [5.425, 5.165, 4.869], "angles_deg": [90.5, 89.7, 90.0]}, "LDA": {"a_b_c_A": [5.371, 5.126, 4.824], "angles_deg": [90.3, 89.7, 90.0]}, "gap_eV": {"r²SCAN+rVV10": 3.72, "r²SCAN": 3.72, "PBEsol": 3.07, "LDA": 3.07, "HSE06": 4.86}}, "tetragonal (P4₂/nmc)": {"search": "PET-MAD relaxed 1 start, of which 0 kept this phase, and r²SCAN+rVV10 refined 1.", "not_found": "In r²SCAN+rVV10 it relaxed to a structure nearer to the monoclinic phase. It ended 0.15 Å rms from the pure monoclinic phase, with 0 atoms over 0.7 Å from its sites, and 21% of the way to the Pbcn phase. That end lies at +6.0 meV per formula unit from the monoclinic phase."}, "best-oriented polar": {"search": "PET-MAD relaxed 18 starts, of which 17 kept this phase, and r²SCAN+rVV10 refined 1.", "r²SCAN+rVV10": {"a_b_c_A": [5.436, 5.168, 4.947], "angles_deg": [90.4, 90.0, 90.0], "volume_per_cation_site_A3": 34.75, "by_element": {"Ge": {"coordination": 5.6, "bond_A": 1.91, "bader_charge_e": 2.54}, "Hf": {"coordination": 5.9, "bond_A": 2.101, "bader_charge_e": 2.73}, "Zr": {"coordination": 6.2, "bond_A": 2.133, "bader_charge_e": 2.7}, "O": {"coordination": 3.0, "bond_A": 2.099, "bader_charge_e": -1.35}}, "mean_stress_in_the_plane_GPa": 5.1}, "PBEsol": {"a_b_c_A": [5.425, 5.165, 4.938], "angles_deg": [90.5, 90.0, 90.0]}, "LDA": {"a_b_c_A": [5.371, 5.126, 4.886], "angles_deg": [90.6, 90.0, 90.0]}, "gap_eV": {"r²SCAN+rVV10": 4.55, "PBEsol": 3.89, "LDA": 3.83, "HSE06": 5.7}}, "non-polar orthorhombic (Pbcn)": {"not_found": "It wasn't found without stress, so it wasn't tried as a film."}}, "r²SCAN+rVV10_structure_of_the_polar_start's_end": {"cell_A": [[10.872, 0.0, 0.0], [0.0, 10.337, 0.0], [1.574, -0.121, 10.001]], "fractional_positions": {"Ge": "0.0352 0.9822 0.0114; 0.2133 0.5202 0.2709", "Hf": "0.0200 0.9776 0.5293; 0.9802 0.2272 0.7528; 0.0162 0.4780 0.5296; 0.9793 0.7309 0.2512; 0.2694 0.2749 0.5282; 0.2676 0.7676 0.5212; 0.4857 0.2292 0.2581; 0.4799 0.2339 0.7551; 0.5166 0.4898 0.0301; 0.5208 0.4806 0.5282; 0.4821 0.7271 0.2498; 0.7290 0.0219 0.7527; 0.7640 0.2735 0.0230; 0.7702 0.2690 0.5270; 0.7671 0.7748 0.0315", "Zr": "0.9815 0.2212 0.2491; 0.0206 0.4753 0.0297; 0.9829 0.7343 0.7598; 0.2286 0.0265 0.2530; 0.2342 0.0246 0.7521; 0.2690 0.2817 0.0340; 0.2303 0.5241 0.7520; 0.2692 0.7709 0.0318; 0.5170 0.9841 0.0267; 0.5171 0.9783 0.5276; 0.4798 0.7320 0.7524; 0.7342 0.0125 0.2516; 0.7328 0.5183 0.2546; 0.7323 0.5237 0.7536; 0.7704 0.7704 0.5292", "O": "0.1435 0.1306 0.1128; 0.0564 0.0936 0.3640; 0.1392 0.1297 0.6178; 0.0545 0.0899 0.8631; 0.1067 0.3727 0.1707; 0.1942 0.4130 0.4191; 0.1097 0.3720 0.6625; 0.1924 0.4079 0.9188; 0.1540 0.6229 0.1309; 0.0574 0.5884 0.3600; 0.1383 0.6288 0.6154; 0.0588 0.5985 0.8661; 0.0936 0.8786 0.1524; 0.1906 0.9038 0.4166; 0.1118 0.8730 0.6638; 0.1908 0.9146 0.9229; 0.3939 0.1372 0.1170; 0.3061 0.1610 0.3609; 0.3897 0.1267 0.6145; 0.3073 0.1635 0.8610; 0.3426 0.4165 0.1696; 0.4422 0.3442 0.4231; 0.3613 0.3803 0.6672; 0.4440 0.3486 0.9264; 0.4117 0.6499 0.0924; 0.3020 0.6493 0.3448; 0.3884 0.6237 0.6105; 0.3060 0.6611 0.8585; 0.3552 0.8874 0.1648; 0.4384 0.8402 0.4182; 0.3582 0.8785 0.6605; 0.4383 0.8556 0.9136; 0.6466 0.1296 0.1168; 0.5549 0.0905 0.3589; 0.6396 0.1289 0.6145; 0.5586 0.1001 0.8605; 0.6026 0.3735 0.1644; 0.6912 0.4025 0.4209; 0.6104 0.3737 0.6669; 0.6938 0.4122 0.9232; 0.6460 0.6276 0.1176; 0.5569 0.5926 0.3598; 0.6400 0.6279 0.6135; 0.5583 0.5964 0.8575; 0.6034 0.8731 0.1626; 0.6904 0.9050 0.4245; 0.6097 0.8747 0.6683; 0.6932 0.9101 0.9215; 0.9080 0.0865 0.1122; 0.8061 0.1551 0.3557; 0.8892 0.1212 0.6136; 0.8069 0.1588 0.8578; 0.8561 0.3651 0.1645; 0.9428 0.3402 0.4213; 0.8606 0.3760 0.6669; 0.9432 0.3417 0.9203; 0.8948 0.6151 0.1173; 0.8117 0.6479 0.3670; 0.8914 0.6222 0.6196; 0.8100 0.6619 0.8630; 0.8381 0.8508 0.1894; 0.9442 0.8418 0.4225; 0.8617 0.8797 0.6691; 0.9465 0.8538 0.9375"}}, "notes_on_the_results": {"doubts": ["The cell that is listed as the best-oriented polar phase is strongly distorted, and lies 26% of the way to the monoclinic phase.", "In r²SCAN, the best-oriented polar phase relaxed to a structure nearer to the Pbcn phase. It ended 0.23 Å rms from the pure Pbcn phase, with 0 atoms over 0.7 Å from its sites, and 36% of the way to the polar phase."]}, "run_times": ["one phase's search with PET-MAD, and its r²SCAN+rVV10 relaxations in our DFT code, 5 runs (96 atoms): 207 to 347 s each on 4 vCPUs (AMD EPYC).", "one phase's search with PET-MAD, and its r²SCAN+rVV10 relaxations in our DFT code, 5 runs (96 atoms): 261 to 378 s each on 8 vCPUs (AMD EPYC).", "tighter r²SCAN+rVV10 relaxations of the phases in our DFT code, 4 runs (96 atoms): 62 to 119 s each on 8 vCPUs (AMD EPYC, Intel Xeon).", "one phase's r²SCAN+rVV10 relaxations in our DFT code as a clamped film, with starts and steps from PET-MAD, 5 runs (96 atoms): 188 to 479 s each on 8 vCPUs (AMD EPYC, Intel Xeon).", "r²SCAN+rVV10 single points in our DFT code, with a search for lower electronic states and Bader charges (96 atoms): 1,022 s on 8 vCPUs (AMD EPYC).", "the phases, bands and saddle relaxed again in r²SCAN, in our DFT code, with steps from PET-MAD (96 atoms): 1,853 s on 8 vCPUs (Intel Xeon).", "tighter r²SCAN relaxations of the phases in our DFT code (96 atoms): 107 s on 8 vCPUs (AMD EPYC).", "r²SCAN single points in our DFT code, with a search for lower electronic states (96 atoms): 229 s on 8 vCPUs (Intel Xeon).", "the phases, bands and saddle relaxed again in PBEsol, in our DFT code, with steps from PET-MAD (96 atoms): 143 s on 8 vCPUs (Intel Xeon).", "tighter PBEsol relaxations of the phases in our DFT code (96 atoms): 105 s on 8 vCPUs (AMD EPYC).", "PBEsol single points in our DFT code, with a search for lower electronic states (96 atoms): 51 s on 8 vCPUs (AMD EPYC).", "the phases, bands and saddle relaxed again in LDA, in our DFT code, with steps from PET-MAD (96 atoms): 178 s on 8 vCPUs (AMD EPYC).", "tighter LDA relaxations of the phases in our DFT code (96 atoms): 179 s on 8 vCPUs (Intel Xeon).", "LDA single points in our DFT code, with a search for lower electronic states (96 atoms): 79 s on 8 vCPUs (AMD EPYC 9755).", "HSE06 single points in our DFT code, with a search for lower electronic states (96 atoms): 29 s on one H100."]}